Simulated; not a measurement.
{"step": "Mo((CH3)3CN)2(N(CH3)2)2* → Mo((CH3)3CN)2(N(CH3)2)* + N(CH3)2*", "covered_by": "H*, 13 in the cell, or 7.8 a nm²", "face": "Mo(321)", "about": "Part of a network of reactions for the thermal atomic layer deposition of Mo on itself. The slab was cut from the crystal at rev-vdW-DF2's lattice (a = 3.149 Å), and is 8.2 Å thick, with its lowest 45% of atoms held. It has narrow (110) terraces, between close-packed steps. In rev-vdW-DF2's tests of this slab with Cl, CO and an adatom, a finer k-mesh than the energies' moved an energy of adsorption by up to 0.02 eV (0.9%), a wider cell (where the site was the same) by 0.010 eV (0.5%), and more held layers by 0.007 eV (0.4%), where the percentages are of those energies' mean size.", "method": "Plane-wave PAW DFT in our DFT code. rev-vdW-DF2 made the structures and vibrations, from starts that learned potentials proposed, and r²SCAN+rVV10, optB88-vdW and RPBE are single points on those structures. optB88-vdW is close kin to rev-vdW-DF2, so their agreement shows little. RPBE has no dispersion, so it binds large fragments too weakly, to the slab and to each other. A star marks what is adsorbed. Energies are electronic, with no zero-point energy unless they say so. PET-MAD ran with D3 dispersion. The slab is Mo99, with its lowest 45 atoms held, in a cell of 1.67 nm² by 27.5 Å, with a dipole correction. Its k-mesh is 2×2 shifted for structures and 2×2 shifted for energies, which are extrapolated from a Gaussian smearing of 0.2 eV. Each energy had a search for lower electronic states. rev-vdW-DF2's also tested for a magnet, and the other methods have spin only where it found one. In a bond or a structure the slab's atoms are marked (s) and the layer's (l), and z is from the slab's highest atom under the layer alone. Atoms count as bonded within 1.22 times the sum of their covalent radii plus 0.1 Å, and hollows of different stacking aren't told apart. Wavenumbers are with the slab held still, so by the reduced mass the stretch of a bond to one of its atoms is too low, by up to about half where that atom is much the lighter. The layer is held still too, so the stretch of a heavy atom's bond to one of its light atoms can be several times too low. The layer's copies are spectators, and whatever the equation names is added to them. Every structure has that same count, which stay whole on the slab but are arranged anew, and its energy is taken against the layer alone, as its own search arranged it, which needn't be the lowest way. What is added can squeeze the spectators into the rest of a small cell, which can cost more than on a wide face at this coverage. Only a metal atom that is added, bare or in a complex, may bond to spectators, and not if one of its ligands is their like. Any other bond to one counts as another species, and so as another step. Whether such a layer would form, or last at a process's temperature, isn't tested here. Each reactant and product is at its lowest found, in a cell of its own with the whole layer. But Mo((CH3)3CN)2(N(CH3)2)2* was sought by landing the free molecule, so a lower form may lie behind a barrier. A path may pass through such a form, and the values still count from the given one.", "the_layer_alone_in_rev-vdW-DF2": {"copies_by_their_bonds": {"H to 2 Mo": 9, "H to 3 Mo": 4}}, "search": "The learned potential PET-MAD began 18 scans and 40 guesses with the bonds half made, tried tops in 64 further arrangements of the spectators, and refined the lowest. Another search began from a low pose of Mo((CH3)3CN)2(N(CH3)2)2* that DFT had relaxed, and DFT also tried pulling that apart. DFT tried only the lowest few paths, and a lower one may exist. Moves between sites, of the spectators too, are taken to be faster than the step.", "known_errors": ["Against 15 barriers of small molecules on Ru, Rh, Ir and NiAl, derived from measurements (three are those of functionals that match molecular beams, one of them RPBE), the mean absolute error was 0.41 eV (46% of the mean size) in rev-vdW-DF2, 0.50 (55%) in r²SCAN+rVV10, 0.35 (39%) in optB88-vdW and 0.16 (18%) in RPBE. On average rev-vdW-DF2 put the 7 from the gas 0.56 eV (77%) too low, the 5 splittings on the surface 0.29 eV (31%) too low and the 3 recombinations 0.28 eV (22%) too high. In rev-vdW-DF2, 29 differences between them of over 0.2 eV (0.87 on average) were 58% off, and 86% had the right sign. So rev-vdW-DF2 missed our pass mark (0.2 eV and 25%, with differences under 50% off and 85% right in sign). RPBE met it. Trends between faces are barely tested. No measured case had a halogen, a precursor or a large ligand, or was on Mo or a silicide.", "In all 26 whole reactions that were checked against tabulated enthalpies (of metal halides, carbonyls and RuO₄), all four methods put the way from the gaseous precursor to the film too far uphill, by a mean 1.6 to 1.9 eV a molecule (47% to 57% of the mean size). Their spread doesn't show this error, and how it's shared among the steps is unknown.", "That check is of clean faces. Among spectators only two values were checked, water's binding among O on Ru and CO's barrier to burning among O on Rh (with 0.44 of a layer, against the measured 0.5), and the mean absolute error was 0.18 eV (20% of the mean size) in rev-vdW-DF2, 0.33 (37%) in r²SCAN+rVV10, 0.18 (21%) in optB88-vdW and 0.27 (30%) in RPBE. These are too few for a pass.", "A lower arrangement may exist. A fragment that is no step's reactant has seldom had such a start.", "Of 161 random states and tops on covered faces, a search twice as long from another seed found one lower by over 0.1 eV for 29 (18%), by 1.12 eV at most, and only a higher one for 25. It found one for 1 of the 2 that had none.", "In 14 random cases with no spin in the narrower cells, VASP's r²SCAN+rVV10 gave the saddles' heights over their two ends within 0.008 eV of this program's on average (1.0% of their mean size), and 0.04 eV at worst."], "outcome": "The top is a saddle that was converged on DFT's forces, with a negative curvature along its mode. DFT relaxations from its two sides gave the structures before and after it. Those could stop at 0.05 eV/Å, so either may be a shelf and no true minimum.", "top_above_the_reactants_eV": {"covered": {"rev-vdW-DF2": 0.38, "r²SCAN+rVV10": 0.35, "optB88-vdW": 0.47, "RPBE": 0.75, "range": "0.40 eV, 82% of their mean size (0.12 eV without RPBE)"}}, "top_above_the_free_molecule_eV": {"covered": {"rev-vdW-DF2": -3.74, "r²SCAN+rVV10": -4.39, "optB88-vdW": -3.6, "RPBE": 0.95, "range": "5.34 eV, 168% of their mean size (0.79 eV without RPBE)", "signs": "differ, but only by RPBE's"}}, "entrance": "PET-MAD pressed the molecule through the layer onto the slab and lifted it off in several ways, and DFT relaxed only the highest point of the lowest one or two, with the height of its centre held and springs that keep its bonds from stretching far, which can raise it. A point whose layer then moved by over 0.8 Å is passed over, so the easiest way in may be lower. It lay 3.3 Å from the slab, and at -0.55 eV against the free molecule in rev-vdW-DF2. So no clear barrier over the gas was seen, but the potential may hide one further in.", "rates": {"about": "By transition-state theory, at kT/h over the highest in free energy of the top and the two sides, with no tunnelling, diffusion or count of equivalent paths. Where two fragments meet, a constant is per site, and is to be multiplied by both coverages. The adsorbate's atoms vibrate harmonically on a rigid slab, with imaginary modes and those under 50 cm⁻¹ raised to that, which understates the entropy of what is loosely bound. They leave out the layer's own vibrations and the entropy of its arrangements. The products apart have no energy here, so no rise to them is counted.", "°C": [200, 300, 400], "forward": {"rev-vdW-DF2_zero_point_change_to_the_top_eV": -0.01, "rev-vdW-DF2_prefactor_over_the_top_at_300_°C_per_s": "3.7e+11", "log10_rate_constant_per_s": {"rev-vdW-DF2": [7.7, 8.4, 8.8], "r²SCAN+rVV10": [8.0, 8.6, 9.1], "optB88-vdW": [6.7, 7.5, 8.1], "RPBE": [3.7, 5.1, 6.0], "range": [4.3, 3.5, 3.1], "range_without_RPBE": [1.3, 1.1, 1.0]}}, "from_the_gas": {"about": "Of an ideal gas that is trapped at every collision, and then either leaves or takes this step, on 15 sites a nm². It assumes a free way to where the path begins, which may be a ready hole in the layer, so the real chance may be orders of magnitude lower.", "collisions_per_site_and_s_at_10_Pa": [4500.0, 4100.0, 3700.0], "log10_chance_per_collision_if_the_way_in_is_free": {"rev-vdW-DF2": [0.0, 0.0, 0.0], "r²SCAN+rVV10": [0.0, 0.0, 0.0], "optB88-vdW": [0.0, 0.0, 0.0], "RPBE": [-21.9, -20.2, -18.9], "range": [21.9, 20.2, 18.9], "range_without_RPBE": [0.0, 0.0, 0.0]}}}, "in_rev-vdW-DF2": {"apart": {"Mo((CH3)3CN)2(N(CH3)2)2*": "Mo to 3 Mo; N to 2 Mo (×2); N to 1 Mo"}, "along_the_path": {"before": {"eV_against_the_top_on_the_structures_mesh": -0.06, "parting_Mo1–N43_Å": 2.42, "bonded": "Mo to 6 Mo; N to 2 Mo (×2); N to 1 Mo (×2); C to 1 Mo; H to 1 Mo"}, "top": {"eV_against_the_top_on_the_structures_mesh": 0.0, "parting_Mo1–N43_Å": 3.06, "bonded": "Mo to 6 Mo; N to 2 Mo (×2); N to 1 Mo (×2); C to 1 Mo; H to 1 Mo"}, "after": {"eV_against_the_top_on_the_structures_mesh": -0.5, "parting_Mo1–N43_Å": 4.11, "bonded": "Mo to 5 Mo; N to 2 Mo (×3); N to 1 Mo; H to 1 Mo"}}, "at_the_top": {"bonds_to_the_slab_Å": {"Mo1–Mo(s)": [2.52, 2.83, 2.88, 3.0, 3.26, 3.45], "N15–Mo(s)": [2.02, 2.17], "N29–Mo(s)": [2.1, 2.17], "N34–Mo(s)": [2.25], "C35–Mo(s)": [2.58], "H37–Mo(s)": [2.12], "N43–Mo(s)": [2.1]}, "own_bonds_Å": {"C2–C6": 1.53, "C6–C7": 1.55, "C6–C11": 1.54, "Mo1–N15": 2.2, "C6–N15": 1.52, "C16–C20": 1.54, "C20–C21": 1.55, "C20–C25": 1.54, "Mo1–N29": 2.23, "C20–N29": 1.52, "Mo1–N34": 2.11, "C30–N34": 1.47, "N34–C35": 1.45, "C35–H37": 1.15, "C39–N43": 1.47, "N43–C44": 1.46}, "bader_charge_e": -1.88, "bader_charges_e": {"Mo1": 0.93, "C2": 0.03, "C6": 0.32, "C7": -0.02, "C11": 0.01, "N15": -1.19, "C16": 0.02, "C20": 0.31, "C21": -0.02, "C25": 0.02, "N29": -1.14, "C30": 0.29, "N34": -1.1, "C35": 0.23, "C39": 0.28, "N43": -1.07, "C44": 0.32}, "work_function_eV": {"the_layer_alone": 5.14, "with_it": 3.56}, "wavenumbers_cm-1": "35 63 78 79 107 111 117 135 139 150 156 158 172 182 192 199 206 209 221 222 233 240 242 247 260 263 268 284 299 304 314 321 327 336 348 370 397 406 411 423 444 468 481 492 514 543 544 559 581 731 752 816 843 876 881 901 903 904 918 922 931 990 994 997 997 1001 1004 1015 1058 1077 1096 1106 1124 1132 1141 1170 1172 1177 1183 1189 1196 1315 1324 1330 1339 1341 1360 1367 1369 1375 1386 1389 1391 1394 1399 1408 1410 1414 1417 1417 1426 1431 1435 1438 1441 1442 1449 1452 1453 1465 1469 2416 2737 2745 2829 2843 2885 2886 2889 2901 2925 2926 2929 2937 2943 2953 2956 2957 2964 2985 2990 2994 3005 3020 3029 3038 3051 3065 3071 3072 3093", "to_the_nearest_spectators_Å": ["H40–H(l) 2.05", "H36–H(l) 2.06", "H33–H(l) 2.13"], "structure_Å": "Mo1 0.00 0.00 1.05; C2 -0.09 -2.16 4.17; H3 -0.80 -1.32 4.11; H4 0.90 -1.77 4.40; H5 -0.40 -2.80 5.02; C6 -0.11 -2.99 2.88; C7 -1.42 -3.80 2.88; H8 -1.53 -4.39 1.94; H9 -1.39 -4.54 3.69; H10 -2.32 -3.18 3.02; C11 1.01 -4.05 2.91; H12 2.01 -3.63 2.75; H13 1.00 -4.58 3.87; H14 0.85 -4.80 2.11; N15 0.01 -2.12 1.64; C16 3.46 -1.30 3.19; H17 4.17 -1.70 2.46; H18 3.99 -1.16 4.15; H19 2.68 -2.06 3.35; C20 2.86 0.03 2.73; C21 4.04 1.03 2.67; H22 4.46 1.17 3.69; H23 3.77 2.01 2.26; H24 4.89 0.61 2.07; C25 1.88 0.55 3.80; H26 0.85 0.20 3.62; H27 1.86 1.64 3.85; H28 2.17 0.19 4.80; N29 2.21 -0.09 1.36; C30 -0.80 2.33 2.63; H31 -1.41 1.44 2.84; H32 -0.19 2.54 3.52; H33 -1.47 3.19 2.45; N34 0.08 2.07 1.47; C35 1.31 2.83 1.58; H36 2.12 2.30 1.06; H37 1.19 3.91 1.21; H38 1.63 3.02 2.62; C39 -3.64 1.07 2.48; H40 -3.49 2.13 2.27; H41 -3.25 0.84 3.49; H42 -4.73 0.87 2.51; N43 -3.02 0.21 1.46; C44 -3.28 -1.15 1.94; H45 -2.82 -1.90 1.28; H46 -2.88 -1.26 2.96; H47 -4.37 -1.37 1.97; Mo(s) -0.94 -0.79 -1.50; Mo(s) 1.38 0.57 -1.56; Mo(s) -2.95 0.82 -0.55; Mo(s) -0.63 2.24 -0.66; Mo(s) -0.83 -2.98 0.01; Mo(s) 1.55 -1.77 0.14; Mo(s) 3.76 -0.14 -0.05; Mo(s) 1.75 3.67 -0.82; H(l) -4.10 3.74 1.16; H(l) 3.50 3.25 -0.13; H(l) -1.60 4.94 1.25"}}, "notes": ["On the clean face's lowest proposed path DFT found no saddle, as it only falls towards the products, so there is no top to compare.", "In RPBE the reactant lies above the free molecule at this structure, so barriers and rates from that state mean little there."], "doubts": ["Some of these results are doubtful; see the notes after them."], "notes_on_the_results": {"doubts": ["In rev-vdW-DF2 3 of 7 starts of Mo((CH3)3CN)2(N(CH3)2)2* on the clean face didn't stay as they were. The lowest of those became Mo((CH3)3CN)2(N(CH3)2)* + N(CH3)2*, 1.67 eV below the given state, which may be short-lived.", "On a rigid slab the saddle has no imaginary mode, so its lowest one is left out of the rates."]}, "run_times": ["a search for a fragment's layers with the learned potential PET-MAD (139 atoms): 1,909 s on 16 vCPUs (AMD EPYC).", "anneals by molecular dynamics, and relaxations with a learned potential, and not DFT (112 atoms): 108 s on one shared H100.", "relaxations with a learned potential, and not DFT (112 atoms): 1 s on one shared H100.", "rev-vdW-DF2 relaxation of a slab in our DFT code, 4 runs (112 atoms): 96 to 201 s each on 16 vCPUs (Intel Xeon).", "rev-vdW-DF2 single point on a slab in our DFT code, with a search for lower electronic states, 4 runs (112 to 159 atoms): 76 to 660 s each on 16 vCPUs (AMD EPYC, Intel Xeon).", "a search for a fragment's poses with the learned potential PET-MAD (146 atoms): 4,624 s on 16 vCPUs (Intel Xeon).", "a search for a step's saddles with the learned potential PET-MAD, 3 runs (146 to 159 atoms): 1,384 to 4,005 s each on 16 vCPUs (AMD EPYC, Intel Xeon).", "a search for a fragment's poses among spectators with the learned potential PET-MAD (159 atoms): 2,766 s on 16 vCPUs (Intel Xeon).", "rev-vdW-DF2 search for a saddle and its ends in our DFT code, with the learned potential PET-MAD choosing the steps, 3 runs (159 atoms): 2,063 to 7,500 s each on 16 vCPUs (AMD EPYC, Intel Xeon).", "r²SCAN+rVV10 single point on a slab in our DFT code, with a search for lower electronic states, 2 runs (112 to 159 atoms): 453 to 555 s each on 16 vCPUs (Intel Xeon).", "optB88-vdW single point on a slab in our DFT code, with a search for lower electronic states, 2 runs (112 to 159 atoms): 76 to 115 s each on 16 vCPUs (AMD EPYC, Intel Xeon).", "RPBE single point on a slab in our DFT code, with a search for lower electronic states, 2 runs (112 to 159 atoms): 54 to 66 s each on 16 vCPUs (AMD EPYC).", "rev-vdW-DF2 force constants of an adsorbate by finite differences in our DFT code, 8 runs (159 atoms): 1,483 to 6,174 s each on 16 vCPUs (AMD EPYC, Intel Xeon)."]}